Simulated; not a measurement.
{"property": "capture of carriers at a defect's level", "host": "β-Ga₂O₃", "formula": "Ga2O3", "space_group": "C2/m", "defect": "F on a site of O next to Sn on a site of Ga", "symbol": "F_O–Sn_Ga", "level": "(+2/+1)", "lies_on": "site 1 of O's 3 kinds (3 Ga at a mean 1.91 Å in the crystal) and site 2 of Ga's 2 kinds (6 O at a mean 2.00 Å in the crystal)", "series": ["Capture at the levels of F_O–Sn_Ga in β-Ga₂O₃", "Capture at the (+2/+1) level of F_O in β-Ga₂O₃, alone and with a neighbouring defect", "Capture at the (+2/+1) level of Sn_Ga in β-Ga₂O₃, alone and with a neighbouring defect"], "method": "Every value is calculated by DFT, and not measured, in our plane-wave PAW DFT code. Each is under its method's name: the screened hybrid HSE06; DD-r²SCAN, which is r²SCAN with a share of 1/ε∞ = 0.265 of unscreened exact exchange; the middle-range hybrid HISS; or plain r²SCAN, whose gap is too narrow. The cell has 170 sites, on r²SCAN's lattice, with one mean-value k-point and smooth cutoffs centred on 510 eV (HSE06 and HISS) and 570 eV (DD-r²SCAN and r²SCAN). Each charge's start came from a search of many sites, shapes and spins in r²SCAN and HSE06, on an earlier build. HSE06 relaxed those starts. To find two states that a downhill path joins, one charge's structure is then given the other charge and relaxed. Each method relaxed both states at those spins, and followed each along the line through the minima, with closed shells kept unpolarised. Lower electronic states were searched for at both minima's structures, and not at the other points. The points take a looser SCF tolerance than the default, which moved a test's energy by under 0.2 meV. Where the carrier leaves its orbital on the defect, the difference of the two curves is extended as a straight line. Levels have Kumagai and Oba's correction (Phys. Rev. B 89, 195205), and count from that method's own band edges. The ions beyond the cell are added, as a second vibration that a point charge displaces, to the relaxation energies, Huang–Rhys factors, light, barriers and cross-sections. Cross-sections follow Alkauskas, Yan and Van de Walle (Phys. Rev. B 90, 075202), on each method's anharmonic curves. All take HSE06's electron–phonon coupling with the bands within 26 meV of the edge, uncorrected for the cell's charge, and a point charge's Sommerfeld factor at HSE06's harmonic mean mass. That analysis is by our own code. There is no spin–orbit coupling, dispersion term, vibrational entropy or narrowing of the gap by vibrations.", "lab_check": {"result": "This kind missed most of the marks that were set before it was compared with measurements. Only its levels passed. The figures are HSE06's, mostly for Si, Ge and GaN, and no gate oxide or silicon nitride was checked.", "levels": "Passed in HSE06 and DD-r²SCAN, and missed in the other two. 55 of 57 were found, and missed by 0.13 eV on average (10% of the gap), and by up to 0.67. DD-r²SCAN's missed by 0.13, HISS's by 0.18 and r²SCAN's by 0.28. Differences within a host missed by 0.14 eV, which is 90% of their mean size, though those over 0.2 eV had the right sign in 93% of pairs. The only three in oxides (Ga₂O₃ and ZnO) were all about 0.4 eV too shallow (34 to 71% of their depth). HSE06's gaps of GaN and AlN are 8% too narrow, and the other hybrids' 5 to 16% too wide. Oxides' gaps may be further off.", "relaxation_energies": "Missed. 20 were too large by 0.17 eV on average (53% of the measured mean), as an offset and not a factor, and the other hybrids' were larger still. In GaN about 0.07 eV of that comes from how the measured ones are defined. Changes within a host were good to 28%, and those over 0.1 eV had the right sign in 96% of pairs. Ten phonon energies were 37% too low, largely as they leave out the ions beyond the cell.", "light": "Missed. All 16 energies were too low, by 0.45 eV on average (17%; DD-r²SCAN's missed by 12% and HISS's by 11%) and by up to 1.3 in ZnO, though changes over 0.2 eV within a host all had the right sign. Ten widths in GaN were within 11% on average, but their order was unreliable.", "cross_sections": "Missed badly. 30 of 44 got a value. The 16 that release under three times their relaxation energy were off by a median factor of 10, and by up to 10⁵. The other 14 were off by a median factor of about 6,000, and by up to 10¹⁰ or more, nearly all too low, as were all 7 at attractive centres.", "barriers": "Missed. The cross-sections' own had a value for only 11, which missed by 0.02 eV on average, or as much as their size. Of the 16 classical barriers on the curves, 8 were under 0.1 eV, and the rest were 0.12 to 2.3 eV. So a high barrier or a small cross-section here doesn't show that the real capture is slow."}, "known_error": "A random sample, of 69 levels of 25 defects, was repeated in HSE06 in a cell about twice as large, at one k-point. In gaps over 2 eV the levels moved by 0.3% of the gap on average, the relaxation energies by 1.5% of their mean and the barriers by 5% of theirs. In narrower gaps those were 1.3%, 7% and 27%, the last mostly in a few cases. Cross-sections typically moved under twofold, but at worst by over 10⁵ (in Ge). By the later, fuller set of those repeats, about one in nine distances between the minima, and one in seven Huang–Rhys factors, moved by 10% or more. Searching 26 crossings in all coordinates changed their barriers by about 20% of their mean, and lowered 5 by over 0.1 eV. In a small cell, VASP's HSE06 repeated 172 sums of the two relaxation energies to 0.3% of their mean in the wider gaps, and to 0.5% in the narrower. In one more it ended in another electronic state, and was 55% higher. A barrier that rests on an extended curve is rough. Searching 61 defects again, with three times the random moves, found a lower state at 7 of their 183 stable charges (4%).", "definitions": "Q is the mass-weighted distance along the straight line from the higher charge's minimum (x = 0) to the lower's (x = 1). A charge's relaxation energy is its energy at the other's structure above its own minimum. Its phonon energy is from the cell's curvature along Q about that minimum, and its Huang–Rhys factor counts the phonons in its relaxation. A barrier on the curves is the least classical energy at which the two states meet, with the carrier at its band's edge. Tunnelling or a crossing off the line can make a real activation energy far lower, and a repulsive centre's field adds to it. Marcus's is (released − λ)²/4λ, for the mean relaxation energy λ, where the two are within twofold. A capture is inverted if it releases more than the final charge's relaxation energy. Light's energies are vertical ones, between the level and that band's edge. They're given where they lie in the gap and both charges keep the carrier on the defect, and don't show that it glows. A width is at half height, for a Gaussian. It takes one vibration along the line for all those in the cell, and so is narrower than they would give wherever soft and stiff ones both take part. A cross-section is for direct capture by many phonons alone, into one final structure, and is the coefficient over √(3kT/m), with the density-of-states mass. It leaves out capture through excited or hydrogen-like states, other vibrations, Auger capture and light, so a real one can be far larger. The carrier is taken to be in its band, though many oxides trap holes by themselves. A host's atom between the sites, with an empty site beside it, has sometimes just swung aside by about 1 Å, with its bonds whole. A small v is a vacancy.", "notes_with_values_in_HSE06_unless_they_name_another_method": ["In this host HSE06 traps a hole with no defect, about 0.24 eV from its band's edge. So a defect binds one only by as much as its level is deeper than that.", "Some of these results are doubtful; see the notes after them."], "band_gap_eV": {"HSE06": 4.21, "DD-r²SCAN": 5.54, "HISS": 5.39, "r²SCAN": 3.02}, "level_above_valence_band_eV": {"HSE06": 4.04, "DD-r²SCAN": 4.84, "HISS": 4.88, "r²SCAN": 3.11}, "distance_between_the_minima_u½Å": {"HSE06": 2.95, "DD-r²SCAN": 3.3, "HISS": 3.28, "r²SCAN": 2.38}, "longest_move_of_an_atom_Å": {"HSE06": 0.46, "DD-r²SCAN": 0.54, "HISS": 0.53, "r²SCAN": 0.36}, "part_of_each_relaxation_energy_from_ions_beyond_the_cell_eV": 0.3, "states": [{"charge": 2, "net_spin_μB": 0, "structure_in_HSE06": "One F lies on a 3-fold site of O, with 2 Ga at 1.97 to 2.29 Å and 1 Sn at 2.14 Å. One Sn lies on a 6-fold site of Ga, with 5 O at 1.99 to 2.07 Å and 1 F at 2.14 Å. Those two atoms are 2.14 Å apart.", "relaxation_energy_eV": {"HSE06": 1.57, "DD-r²SCAN": 1.87, "HISS": 1.92, "r²SCAN": 1.13}, "phonon_energy_meV": {"HSE06": 38, "DD-r²SCAN": 39, "HISS": 40}, "Huang_Rhys_factor": {"HSE06": 37.0, "DD-r²SCAN": 44.0, "HISS": 45.0}}, {"charge": 1, "net_spin_μB": 1, "structure_in_HSE06": "One F lies 0.50 Å from a 3-fold site of O, with 2 Ga at 1.90 to 2.10 Å. One Sn lies on a 6-fold site of Ga, with 5 O at 2.07 to 2.22 Å and 1 F at 2.49 Å. Those two atoms are 2.49 Å apart.", "relaxation_is_a_rough_one_from_an_extended_curve_in": "HSE06, DD-r²SCAN and HISS", "relaxation_energy_eV": {"HSE06": 1.19, "DD-r²SCAN": 1.42, "HISS": 1.52}, "phonon_energy_meV": {"HSE06": 27, "DD-r²SCAN": 31, "HISS": 32}, "Huang_Rhys_factor": {"HSE06": 36.0, "DD-r²SCAN": 39.0, "HISS": 42.0}}], "electron_capture": {"reaction": "F_O–Sn_Ga(+2) + e⁻ → F_O–Sn_Ga(+1)", "centre": "attractive", "energy_released_eV": {"HSE06": 0.17, "DD-r²SCAN": 0.7, "HISS": 0.51, "r²SCAN": -0.09}, "barrier_rests_on_an_extended_curve_in": "HSE06, DD-r²SCAN and HISS", "Marcus's_barrier_eV": {"HSE06": 0.27, "DD-r²SCAN": 0.14, "HISS": 0.21}, "absorbed_light_that_frees_the_carrier_eV": {"HSE06": 1.74, "DD-r²SCAN": 2.56, "HISS": 2.43, "r²SCAN": 1.04}, "doubts_on_the_cross_section": "An attractive centre often captures much faster through its hydrogen-like states. A value over 1.6e-13 cm² passes what s-wave scattering allows at 300 K, so it only shows that the capture is very fast.", "direct_multiphonon_cross_section_at_300_K_cm²": {"HSE06": 2e-15, "DD-r²SCAN": 4.9e-13, "HISS": 1.6e-14}, "its_range_among_the_hybrids_in_decades": 2.4, "in_HSE06": {"coupling_eV_per_u½Å": 0.36, "coupling_taken_at": "F_O–Sn_Ga(+1)", "Sommerfeld_factor_at_300_K": 15.0, "coefficient_at_300_K_cm³_per_s": 4.4e-08, "cross_section_cm²": {"150 K": 2.6e-17, "450 K": 1.4e-14}, "its_activation_energy_near_300_K_eV": 0.14}}, "hole_capture": {"reaction": "F_O–Sn_Ga(+1) + h⁺ → F_O–Sn_Ga(+2)", "centre": "repulsive", "energy_released_eV": {"HSE06": 4.04, "DD-r²SCAN": 4.84, "HISS": 4.88, "r²SCAN": 3.11}, "Marcus's_barrier_eV": {"HSE06": 1.28, "DD-r²SCAN": 1.56, "HISS": 1.45}, "emitted_light_eV": {"HSE06": 2.47, "DD-r²SCAN": 2.98, "HISS": 2.96, "r²SCAN": 1.98}, "its_width_at_0_K_eV": {"HSE06": 0.63, "DD-r²SCAN": 0.63, "HISS": 0.65}, "doubts_on_the_cross_section": "The coupling along the line is very weak, as it is where symmetry forbids it, so other vibrations, or a band just past the edge, may carry the capture. A point charge overstates the repulsion of so heavy or weakly screened a carrier.", "direct_multiphonon_cross_section_at_300_K_cm²": {"HSE06": "under 1e-24", "DD-r²SCAN": "under 1e-24", "HISS": "under 1e-24"}, "in_HSE06": {"coupling_eV_per_u½Å": 0.0039, "coupling_taken_at": "F_O–Sn_Ga(+1)", "Sommerfeld_factor_at_300_K": 1.4e-05}}, "agreement_between_methods": {"the_level_lies": {"in the gap's upper half": "HSE06, DD-r²SCAN and HISS", "outside the gap": "r²SCAN"}, "the_lower_barrier_on_the_curves_is": {"the electron's": "HSE06, DD-r²SCAN and HISS"}, "the_electron's_capture_is": {"not inverted": "HSE06, DD-r²SCAN and HISS"}, "the_hole's_capture_is": {"inverted": "HSE06, DD-r²SCAN and HISS"}, "range_of_λ_among_the_hybrids_as_percent_of_its_mean": 22}, "atoms_in_HSE06": {"orbital_that_takes_the_carrier": "By Löwdin's projections at x = 0.75 and one k-point, which can make like atoms differ, it has 35% on Sn1 (mostly s), 7% on O2 (mostly p), 6% on O1 (mostly p), 6% on O3 (mostly p) and 6% on O5 (mostly p), and 8% on the half of the atoms that is furthest from the defect.", "bonds_and_near_distances_that_change_most_Å_from_+2_to_+1": ["F1–Sn1 2.144 → 2.485", "Ga2–F1 2.288 → 2.096", "O5–Sn1 2.068 → 2.220", "Ga3–O3 2.206 → 2.097", "O3–Sn1 2.034 → 2.140", "O1–Sn1 1.988 → 2.071"], "columns": "atom | place at x = 0, in Å from the defect's middle | move to x = 1, in Å | moments at x = 0 and 1, in μB | Bader charges likewise", "nearest_atoms": ["F1 | 0.19 -0.79 -0.70 | 0.16 -0.41 -0.13 | 0.00 0.07 | -0.80 -0.82", "Sn1 | -0.19 0.79 0.70 | 0.02 0.00 -0.12 | 0.00 0.37 | 2.63 2.12", "Ga1 | -0.35 -0.81 -2.60 | 0.01 -0.03 0.04 | 0.00 0.01 | 2.00 2.00", "O1 | -2.12 0.71 0.22 | -0.10 0.04 0.05 | 0.00 0.08 | -1.33 -1.33", "O2 | 0.18 2.29 -0.57 | 0.05 0.14 -0.04 | 0.00 0.09 | -1.32 -1.32", "O3 | 1.76 0.68 1.25 | 0.07 0.04 0.08 | 0.00 0.08 | -1.33 -1.34", "O4 | -0.32 2.28 2.08 | 0.01 0.00 -0.04 | 0.00 0.01 | -1.34 -1.34", "O5 | -0.34 -0.84 1.97 | 0.04 -0.06 0.06 | 0.00 0.07 | -1.33 -1.34", "Ga2 | -0.20 -2.50 0.76 | 0.02 0.02 -0.03 | 0.00 0.01 | 2.05 2.06", "Ga3 | 1.62 2.28 2.76 | -0.01 -0.02 -0.02 | 0.00 0.00 | 2.04 2.05"]}, "curves_in_HSE06": {"columns": "x | Q in u½Å | the cell's energy in eV above its own minimum, of F_O–Sn_Ga(+2) | of F_O–Sn_Ga(+1). Brackets mark a point that the curve leaves out, as one charge's electrons are changing their state there or before it, and a dash one that wasn't obtained.", "points": ["-1.15 | -3.39 | 2.631 | (2.828)", "-0.88 | -2.58 | 1.426 | (1.628)", "-0.60 | -1.76 | 0.623 | (0.824)", "-0.31 | -0.92 | 0.161 | (0.348)", "0.00 | 0.00 | 0.000 | (0.138)", "0.25 | 0.74 | 0.091 | (0.118)", "0.50 | 1.47 | 0.348 | (0.105)", "0.75 | 2.21 | 0.748 | 0.041", "1.00 | 2.95 | 1.273 | 0.000", "1.50 | 4.43 | 2.650 | 0.242", "1.78 | 5.25 | 3.572 | 0.607", "2.17 | 6.40 | 5.018 | 1.400", "2.59 | 7.62 | 6.724 | 2.599"]}, "host_crystal": {"primitive_cell_Å": ["0.0000 3.0398 0.0000", "-1.3888 0.0000 5.6410", "6.1283 -1.5199 0.0022"], "supercell_matrix": [[-2, -2, -1], [-4, 1, 0], [1, -1, -2]], "nearest_image_Å": 12.6, "means_over_directions_in_r²SCAN": {"optical_permittivity": 3.78, "static_permittivity": 11.0, "mean_longitudinal_optical_phonon_meV": 80}, "masses_of_one_band_and_valley_in_HSE06": {"electron": {"density_of_states": 0.27, "harmonic_mean": 0.27}, "hole": {"density_of_states": 3.7, "harmonic_mean": 3.6}}}, "notes_on_the_results": {"notes_with_values_in_HSE06_unless_they_name_another_method": ["F_O–Sn_Ga(+1) is never the lowest charge (a negative U), by at least 0.25 eV: +2 and 0 are equal at 3.80 eV from the valence band's edge.", "In the search for starts this pair at +2 and +1 lay above its separated parts at every Fermi level, so there it isn't bound, and would last only while they can't move.", "In r²SCAN the level lies outside the gap, so one of the two charges would give up its carrier to a band.", "In r²SCAN the two states didn't keep one localised orbital and their own minima along the line, so there are no curves."]}, "run_times": ["HSE06 relaxation and search for lower electronic states in our DFT code, 3 runs (170 atoms): 23 to 30 s each on one H100.", "HSE06 in our DFT code: both charges' relaxations, the points of both curves, and the searches for lower electronic states (170 atoms): 188 s on one H100.", "HSE06 relaxation of the perfect supercell, and band edges in the primitive cell, in our DFT code (170 atoms): 19 s on one H200.", "HSE06 electron–phonon couplings with the band edges in our DFT code (170 atoms): 117 s on one H100.", "DD-r²SCAN in our DFT code: both charges' relaxations, the points of both curves, and the searches for lower electronic states (170 atoms): 283 s on one H100.", "DD-r²SCAN relaxation of the perfect supercell, and band edges in the primitive cell, in our DFT code (170 atoms): 23 s on one H200.", "HISS in our DFT code: both charges' relaxations, the points of both curves, and the searches for lower electronic states (170 atoms): 272 s on one H100.", "HISS relaxation of the perfect supercell, and band edges in the primitive cell, in our DFT code (170 atoms): 51 s on one H200.", "r²SCAN in our DFT code: both charges' relaxations, the points of both curves, and the searches for lower electronic states (170 atoms): 1,279 s on 32 vCPUs (AMD EPYC 9755).", "r²SCAN relaxation of the perfect supercell, and band edges in the primitive cell, in our DFT code (170 atoms): 30 s on 32 vCPUs (AMD EPYC)."]}